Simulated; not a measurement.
{"material": "amorphous LuScO₃ on 4H-SiC", "family": "amorphous insulators on GaN and silicon carbide", "design": {"channel": "4H-SiC", "host": "Lu", "guest": "Sc", "share": 0.5, "nitrogen": 0}, "what": "one cell of amorphous LuScO₃", "formula": "Lu21Sc21O63", "method": "Quenched from the melt with the learned potential PET-MAD, which also gave the vibrations, and relaxed with its cell in r²SCAN (our DFT code). The gap with vibrations is from one snapshot, so its difference from the gap at rest is noisy. A gap is at Γ. It passes over one filled level for every 20 anions, and up to as many empty ones that are spread over fewer than ten atoms. The optical permittivity is from r²SCAN in VASP.", "check_against_measurements": {"summary": "Barriers for holes were compared with 18 photoemission values from three groups, mostly of simple oxides on GaN. A change of insulator within one group's values was 0.63 eV off, against 1.03 eV for predicting no change, but among the metal oxides alone it was hardly better than predicting no change. Barriers for electrons failed the same check (1.6 eV off, no better than no change), and oxynitrides, the interface's own dipole and the other properties are unchecked.", "properties": {"barrier for holes": {"bar": "missed, with an error in a change of 0.63 eV, where 0.5 was allowed and predicting no change gives 1.03", "least_change_taken_as_resolved": "0.65 eV"}}, "failed": {"barrier for electrons": "an error in a change of 1.63 eV, against a bar of 0.50 and 1.60 for predicting no change"}}, "known_limit": "Against 12 measured cases on GaN and SiC, ten of this method's conduction edges were within about 0.8 eV, as often high as low. MgO's was about 3 eV too low, and that of an oxide of Al and Ti 1.5 eV too high. So a change in the barrier for electrons between insulators was no better than predicting none.", "caveats": ["By our own rule, a cell is partly crystallised if its cations' strongest Bragg peak is over half a perfect crystal's. Glassy ones have 0.15 to 0.4 of it, and some lie between.", "The hybrid's gaps of these glasses can miss those of real films by about 2 eV either way. Silica's is 9.9 eV against a measured 8.9 (Afanas'ev and Stesmans, 2000), and MgO's barriers on GaN are 2.3 eV for holes and 0.1 for electrons, against a measured 1.2 and 2.8 (Supardan and colleagues, 2019)."], "quench_ps": 14.1, "partly_crystallised": false, "density_g_cm3": 6.5, "optical_permittivity_zz": 3.866, "gap_ev": {"r2scan": 4.14, "hse06": 5.282, "dielectric_dependent_pbe0": 6.106, "dielectric_dependent_pbe0_with_vibrations": 5.957}, "cations": {"Lu": {"anions_around": 6.19, "median_bond_angstrom": 2.236}, "Sc": {"anions_around": 5.619, "median_bond_angstrom": 2.084}}, "largest_force_left_ev_angstrom": 0.04, "structure_from_learned_potential": {"lattice_angstrom": [[11.257, 0.0, 0.0], [0.0, 11.257, 0.0], [0.0, 0.0, 11.257]], "sites_fractional": [["Lu", 0.0303, 0.8742, 0.0539], ["O", 0.8263, 0.6891, 0.4643], ["O", 0.5476, 0.4068, 0.5764], ["Lu", 0.3465, 0.7642, 0.5545], ["Sc", 0.682, 0.8148, 0.1485], ["O", 0.0764, 0.8001, 0.2245], ["O", 0.3256, 0.4812, 0.3553], ["Sc", 0.0851, 0.4068, 0.4171], ["O", 0.6976, 0.7493, 0.9539], ["O", 0.1974, 0.1695, 0.0357], ["O", 0.2693, 0.9415, 0.4889], ["O", 0.5196, 0.0311, 0.4578], ["O", 0.8579, 0.8774, 0.1385], ["O", 0.9671, 0.9266, 0.7035], ["Sc", 0.5552, 0.7488, 0.8366], ["Lu", 0.5581, 0.0065, 0.6473], ["Sc", 0.8051, 0.0642, 0.1117], ["O", 0.5037, 0.5725, 0.8776], ["Lu", 0.6677, 0.7642, 0.5153], ["Sc", 0.0379, 0.15, 0.8866], ["O", 0.3019, 0.6618, 0.1266], ["Lu", 0.8477, 0.623, 0.0112], ["Lu", 0.3152, 0.9373, 0.8266], ["Sc", 0.1061, 0.9481, 0.5935], ["O", 0.7203, 0.3752, 0.3731], ["O", 0.3215, 0.4259, 0.0028], ["O", 0.1025, 0.1249, 0.552], ["Sc", 0.3394, 0.6076, 0.9578], ["O", 0.6938, 0.9902, 0.7971], ["O", 0.3441, 0.3542, 0.7368], ["O", 0.2067, 0.8294, 0.6876], ["O", 0.8365, 0.1437, 0.4664], ["Lu", 0.4258, 0.6459, 0.2913], ["Lu", 0.0786, 0.7475, 0.7999], ["O", 0.3632, 0.2262, 0.5485], ["Sc", 0.371, 0.4299, 0.5206], ["O", 0.9165, 0.2085, 0.7636], ["O", 0.1723, 0.088, 0.2907], ["O", 0.0316, 0.5729, 0.3892], ["Sc", 0.345, 0.3884, 0.2017], ["Lu", 0.7436, 0.3269, 0.546], ["O", 0.456, 0.2302, 0.0212], ["Lu", 0.6998, 0.4889, 0.2228], ["Lu", 0.8331, 0.0604, 0.6617], ["Sc", 0.8255, 0.3389, 0.0042], ["Sc", 0.383, 0.8357, 0.0881], ["O", 0.6706, 0.9641, 0.0382], ["Lu", 0.5785, 0.1002, 0.9363], ["O", 0.7309, 0.194, 0.0029], ["O", 0.9343, 0.7719, 0.9203], ["Sc", 0.6866, 0.0294, 0.3987], ["Sc", 0.8293, 0.2502, 0.301], ["Lu", 0.1419, 0.6191, 0.236], ["Lu", 0.6097, 0.5099, 0.7223], ["O", 0.7794, 0.6588, 0.1954], ["O", 0.7161, 0.9399, 0.562], ["O", 0.0231, 0.9169, 0.4296], ["O", 0.4124, 0.9926, 0.9935], ["O", 0.4516, 0.1121, 0.7801], ["O", 0.3961, 0.7735, 0.9177], ["O", 0.1875, 0.5929, 0.8694], ["O", 0.7062, 0.4776, 0.0268], ["O", 0.5173, 0.7617, 0.1696], ["O", 0.0145, 0.2731, 0.3384], ["O", 0.7085, 0.1262, 0.252], ["O", 0.9995, 0.2755, 0.0145], ["O", 0.7162, 0.8668, 0.3299], ["O", 0.6554, 0.179, 0.6306], ["Sc", 0.2101, 0.2307, 0.6473], ["O", 0.6389, 0.6932, 0.6916], ["O", 0.3741, 0.2307, 0.2692], ["Sc", 0.0814, 0.2258, 0.1726], ["Sc", 0.1956, 0.8891, 0.3302], ["O", 0.1895, 0.3908, 0.5606], ["O", 0.9185, 0.4725, 0.9076], ["Sc", 0.5012, 0.2633, 0.6866], ["O", 0.04, 0.5813, 0.6817], ["O", 0.5879, 0.3421, 0.8217], ["O", 0.1572, 0.4054, 0.1881], ["O", 0.2652, 0.7258, 0.3691], ["O", 0.5026, 0.7054, 0.4511], ["O", 0.9344, 0.0215, 0.9633], ["O", 0.3342, 0.5789, 0.617], ["Lu", 0.3083, 0.2528, 0.8969], ["Lu", 0.8972, 0.7889, 0.3156], ["O", 0.5071, 0.4801, 0.1839], ["O", 0.4551, 0.8577, 0.7016], ["Sc", 0.9257, 0.5718, 0.5415], ["O", 0.7852, 0.4744, 0.6651], ["Lu", 0.3528, 0.1004, 0.4113], ["O", 0.9445, 0.1104, 0.2146], ["Lu", 0.5334, 0.4122, 0.9891], ["Lu", 0.9499, 0.3953, 0.7375], ["Sc", 0.7967, 0.8962, 0.909], ["Lu", 0.3416, 0.1044, 0.1331], ["O", 0.1719, 0.8635, 0.9334], ["O", 0.1268, 0.3466, 0.8103], ["O", 0.8444, 0.3718, 0.1741], ["O", 0.0267, 0.6019, 0.0858], ["Lu", 0.097, 0.4515, 0.9949], ["O", 0.9434, 0.3919, 0.5336], ["O", 0.2005, 0.111, 0.7918], ["Sc", 0.2109, 0.4963, 0.7159], ["Sc", 0.0187, 0.0982, 0.3922], ["O", 0.3367, 0.9393, 0.2265]]}, "structure_after_r2scan": {"lattice_angstrom": [[11.153, -0.211, -0.159], [-0.211, 11.356, 0.219], [-0.159, 0.219, 11.36]], "sites_fractional": [["Lu", 0.0349, 0.8763, 0.0526], ["O", 0.8262, 0.6865, 0.4652], ["O", 0.5484, 0.4114, 0.5785], ["Lu", 0.3458, 0.7643, 0.5556], ["Sc", 0.6801, 0.8116, 0.1402], ["O", 0.0723, 0.7953, 0.2247], ["O", 0.3339, 0.4832, 0.3587], ["Sc", 0.0735, 0.4035, 0.4278], ["O", 0.6988, 0.7505, 0.9542], ["O", 0.195, 0.1664, 0.0406], ["O", 0.2697, 0.9365, 0.4889], ["O", 0.5131, 0.0422, 0.4506], ["O", 0.8596, 0.8797, 0.1364], ["O", 0.9617, 0.936, 0.6953], ["Sc", 0.5562, 0.7475, 0.833], ["Lu", 0.5558, 0.0081, 0.639], ["Sc", 0.8075, 0.063, 0.11], ["O", 0.5048, 0.5705, 0.8759], ["Lu", 0.6732, 0.7654, 0.5181], ["Sc", 0.0378, 0.1583, 0.8914], ["O", 0.3002, 0.6545, 0.1294], ["Lu", 0.8485, 0.6242, 0.0091], ["Lu", 0.32, 0.9382, 0.8242], ["Sc", 0.1008, 0.94, 0.5916], ["O", 0.7156, 0.3667, 0.3679], ["O", 0.3245, 0.4222, 0.0074], ["O", 0.1141, 0.1168, 0.546], ["Sc", 0.3503, 0.6046, 0.9674], ["O", 0.6958, 0.9916, 0.791], ["O", 0.3456, 0.3519, 0.7388], ["O", 0.2018, 0.8267, 0.6932], ["O", 0.8365, 0.1343, 0.4609], ["Lu", 0.4254, 0.6547, 0.2969], ["Lu", 0.0874, 0.7352, 0.8135], ["O", 0.36, 0.2349, 0.5506], ["Sc", 0.3688, 0.4331, 0.526], ["O", 0.922, 0.2096, 0.7591], ["O", 0.1709, 0.0854, 0.2963], ["O", 0.0298, 0.5696, 0.391], ["Sc", 0.3464, 0.3951, 0.2064], ["Lu", 0.7342, 0.336, 0.5441], ["O", 0.4606, 0.2252, 0.0129], ["Lu", 0.7016, 0.4861, 0.2197], ["Lu", 0.8336, 0.0662, 0.6553], ["Sc", 0.8274, 0.3413, 0.0099], ["Sc", 0.3686, 0.8355, 0.081], ["O", 0.6727, 0.9623, 0.0302], ["Lu", 0.58, 0.0987, 0.9302], ["O", 0.7369, 0.1925, 0.9985], ["O", 0.9371, 0.7772, 0.9177], ["Sc", 0.6802, 0.0242, 0.39], ["Sc", 0.8276, 0.2465, 0.3023], ["Lu", 0.139, 0.6179, 0.2371], ["Lu", 0.6129, 0.512, 0.7234], ["O", 0.7806, 0.6586, 0.1919], ["O", 0.7094, 0.9424, 0.558], ["O", 0.0204, 0.9094, 0.4266], ["O", 0.4117, 0.9934, 0.9916], ["O", 0.4532, 0.1033, 0.7713], ["O", 0.4025, 0.7717, 0.918], ["O", 0.198, 0.5891, 0.8732], ["O", 0.7077, 0.4761, 0.0266], ["O", 0.5106, 0.7734, 0.1706], ["O", 0.0187, 0.2691, 0.3426], ["O", 0.7079, 0.1229, 0.2437], ["O", 0.9999, 0.2782, 0.0194], ["O", 0.7161, 0.865, 0.3268], ["O", 0.6538, 0.1847, 0.6303], ["Sc", 0.2074, 0.2273, 0.6486], ["O", 0.6428, 0.6955, 0.694], ["O", 0.37, 0.2321, 0.2648], ["Sc", 0.0869, 0.2261, 0.1781], ["Sc", 0.1921, 0.8877, 0.3309], ["O", 0.1849, 0.3911, 0.5683], ["O", 0.9165, 0.4756, 0.9068], ["Sc", 0.501, 0.2624, 0.6897], ["O", 0.0453, 0.5769, 0.6848], ["O", 0.5906, 0.343, 0.8228], ["O", 0.1584, 0.4077, 0.187], ["O", 0.2653, 0.7254, 0.3688], ["O", 0.5013, 0.714, 0.4572], ["O", 0.9385, 0.0234, 0.9642], ["O", 0.337, 0.5788, 0.6196], ["Lu", 0.3024, 0.2571, 0.9008], ["Lu", 0.8946, 0.7874, 0.3129], ["O", 0.5092, 0.4846, 0.1778], ["O", 0.4532, 0.8566, 0.7006], ["Sc", 0.9285, 0.5721, 0.5421], ["O", 0.7866, 0.4815, 0.6617], ["Lu", 0.3403, 0.1108, 0.4178], ["O", 0.9437, 0.1138, 0.2171], ["Lu", 0.5336, 0.4079, 0.9872], ["Lu", 0.9479, 0.3977, 0.7423], ["Sc", 0.7991, 0.901, 0.9057], ["Lu", 0.3474, 0.1034, 0.1318], ["O", 0.1835, 0.8548, 0.9429], ["O", 0.1272, 0.3503, 0.8218], ["O", 0.8466, 0.3729, 0.1776], ["O", 0.0293, 0.6035, 0.0796], ["Lu", 0.1005, 0.454, 0.9993], ["O", 0.9353, 0.3905, 0.5376], ["O", 0.1991, 0.1163, 0.7986], ["Sc", 0.2158, 0.4945, 0.7211], ["Sc", 0.0153, 0.0914, 0.3909], ["O", 0.316, 0.9332, 0.2102]]}, "run_times": ["r²SCAN and HSE06 on the channel's crystal in our DFT code (8 atoms): 8 s on 16 vCPUs (Intel Xeon).", "melt, quench and vibrations of the glass with PET-MAD, 6 runs (105 atoms): 1,645 to 2,265 s each on 4 vCPUs (AMD EPYC).", "r²SCAN relaxation of the glass in our DFT code, 6 runs (105 atoms): 235 to 772 s each on 16 vCPUs (AMD EPYC, Intel Xeon).", "levels of the glass in our DFT code, once with HSE06 and twice with dielectric-dependent PBE0, 6 runs (105 atoms): 438 to 767 s each on 16 vCPUs (AMD EPYC, Intel Xeon).", "melt and quench of the insulator on the channel with PET-MAD, 10 runs (275 atoms): 1,118 to 1,828 s each on 16 vCPUs (AMD EPYC).", "r²SCAN relaxation of the stack in our DFT code, 10 runs (371 atoms): 284 to 699 s each on 16 vCPUs (AMD EPYC, Intel Xeon)."]}